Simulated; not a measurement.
{"formula": "C4H12AuN", "space_group": "P4/nmm", "property": "relaxed structure and formation energy", "method": {"name": "r²SCAN+rVV10", "program": "dft", "known_error": "On molecular and organic crystals with hydrogen in our tests, none with a Hubbard U, it put 14 formation energies 0.1 eV per atom below their measured enthalpies, and made volumes 5% too small, on average. Its competing phases and elements may have used any of our builds. Put on one zero, their energies agreed within 0.13 meV per atom in nine of ten, but about one magnetic run in fifty ended in another state."}, "notes": ["A learned potential took the relaxation's first steps, and DFT finished it. No distortion of lower symmetry was looked for, except any that an order of spins or orbitals brings, so the crystal may be unstable against one.", "The values with spin–orbit coupling rest on a further run, with no atom moved. All the others leave it out.", "The hull is built from a list of measured and predicted phases of these elements, in the same method. Most of those were relaxed by a learned potential and then loosely by DFT, which in a few left the potential's cell as it was.", "In our tests the cohesive energies of 22 transition metals missed by 0.4 eV per atom on average, and a compound carries its elements' errors in proportion.", "The formation energy leaves out zero-point energy, which matters with so much hydrogen.", "The cohesive energy is relative to free atoms, and not to free molecules.", "An organic compound can lie far above the hull and still keep, since its bonds change only over high barriers.", "The groups are judged by their atoms' distances, and leave out bonds to metals.", "A label such as H1 counts that element's sites, in the structure's order.", "Our list of phases has no other structure of this formula, so none was compared.", "In a crystal of molecules, the gap in r²SCAN+rVV10 was typically 35 to 45% narrower than by G₀W₀ in our tests.", "With spin–orbit coupling a gap in r²SCAN+rVV10 is usually too narrow, so it needn't be nearer the real one than the gap without."], "structure": {"origin_choice": 2, "cell": {"a": 7.489, "c": 5.351}, "sites": [["N", "2a", 0.75, 0.25, 0], ["H", "8i", 0.25, 0.0297, 0.0411], ["H", "16k", 0.0918, 0.63, 0.7223], ["Au", "2c", 0.25, 0.25, 0.638], ["C", "8i", 0.25, 0.5879, 0.1623]], "relaxed_in": "r²SCAN+rVV10", "before_relaxation": {"source": "a measured one from the Crystallography Open Database", "space_group": "P4/nmm", "origin_choice": 2, "cell": {"a": 7.599, "c": 5.433}, "sites": [["N", "2a", 0.75, 0.25, 0], ["H", "8i", 0.25, 0.003, 0.045], ["H", "16k", 0.088, 0.646, 0.735], ["Au", "2c", 0.25, 0.25, 0.6343], ["C", "8i", 0.25, 0.5912, 0.158]]}}, "values": {"formation_energy_eV_per_atom": -0.044, "energy_above_hull_meV_per_atom": 198, "cohesive_energy_eV_per_atom": 3.79, "band_gap_eV": 3.49, "gap_is_direct": false, "least_direct_gap_eV": 3.56, "density_g_per_cm3": 3.0, "volume_Å3_per_atom": 8.34, "magnetic_order": "none", "formation_energy_with_spin_orbit_eV_per_atom": -0.037, "band_gap_with_spin_orbit_eV": 3.39, "least_direct_gap_with_spin_orbit_eV": 3.39, "covalent_groups_of_non_metals_per_formula_unit": {"C4H12N": 1}, "dimensions_of_bonding": 0, "is_polar": false, "nearest_neighbours_Å": {"H–C": 1.09, "N–C": 1.49, "Au–C": 3.59}, "neighbours": {"N": "4 C at 1.49 Å", "H1": "1 C at 1.09 Å", "H2": "1 C at 1.09 Å", "Au": "4 C at 3.59 Å [AuC₄, all to one side, with angles of 60 and 90°; 4 more C at 3.78 Å]", "C": "3 H at 1.09 Å and 1 N at 1.49 Å"}, "lowest_mixture_of_other_formulas": [{"formula": "CH4", "space_group": "I-43m", "share_of_atoms": 0.625, "formation_energy_eV_per_atom": -0.258, "structure_is_from": "the Materials Project"}, {"formula": "NH3", "space_group": "P2_13", "share_of_atoms": 0.222, "formation_energy_eV_per_atom": -0.365, "structure_is_from": "the Materials Project"}, {"formula": "C", "share_of_atoms": 0.097}, {"formula": "Au", "share_of_atoms": 0.056}], "energy_above_that_mixture_meV_per_atom": 198}, "measured": ["Measured at 93 K: a = 7.599 Å and c = 5.433 Å (Dietzel and Jansen, Chemical Communications, 2001; COD 7125482). The relaxed volume is 4.3% smaller. In the measured cell, the relaxed fractional coordinates put every atom but H within 0.04 Å of its measured place, and every H within 0.21 Å. A measured place of H is often rough, above all where it was found with X-rays, which hardly see H and put it too near the atom that it is bonded to.", "Measured: volume 8.71 Å³/atom (93 K, diffraction)."], "notes_on_the_results": {"notes": ["The strongest bonds, judged by their lengths, form separate C₄H₁₂N groups and single Au atoms, and the shortest contact between those is H–H at 2.33 Å. That joins two of one kind of part, and not parts of different kinds. Between atoms other than H it is C–C at 3.58 Å.", "The formation energy is relative to N₂ molecules, H₂ molecules, fcc Au and graphite.", "The relaxed crystal is itself among the listed phases, one from the Materials Project, and the Materials Project or the COD lists a sample in its space group.", "No moments survive from a start with parallel spins.", "The band gap is indirect, from Z to M. The least direct gap lies at M."]}, "run_times": {"relaxation_and_ground_state": ["The learned potential PET-MAD, first guess at the structure, which DFT may not use (36 atoms): 17 s on 4 vCPUs (AMD EPYC).", "r²SCAN+rVV10 single point (36 atoms, 36 k-points, spin-polarised): 4 s on 16 vCPUs (AMD EPYC).", "r²SCAN+rVV10 single point (36 atoms, 24 k-points): 12 s on 4 vCPUs (Intel Xeon).", "r²SCAN+rVV10 relaxation, 2 runs (36 atoms): 5 s (175 k-points, 2 steps) and 10 s (36 k-points, 10 steps) on 16 vCPUs (AMD EPYC).", "r²SCAN+rVV10 single point with band energies, 3 runs (36 atoms, 45 k-points): from 4 s (bands at 40 k-points) to 5 s (bands at 21 k-points) on 16 vCPUs (AMD EPYC), summing to 13 s.", "r²SCAN+rVV10+SOC single point with band energies, 2 runs (36 atoms, 24 k-points): 7 s (bands at 10 k-points) and 9 s (with a search for the band edges over many further k-points) on 16 vCPUs (AMD EPYC).", "Together these used 15 vCPU-minutes."]}}